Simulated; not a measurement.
{"formula": "Cm2Cl3", "space_group": "C2/m", "property": "band gap", "method": {"name": "HSE06, without phonons or spin–orbit coupling, but for the values that name the coupling", "program": "dft", "known_error": "We have no test on such magnets, and in our tests on four magnetic dioxides of actinides HSE06 missed the measured gap by 0.3 eV on average."}, "notes": ["HSE06's band edges were sought on its k-mesh, at points where the ground state's bands lie at or near their edges, and where its own levels pointed to a narrower gap. So a place that symmetry doesn't fix is usually taken from those bands, and is only rough.", "That is with the moments along c, and is only an estimate, since a magnet's band edges may be other states in the two methods.", "Coordinates of k are in the reciprocal axes of the conventional cell.", "The remaining notes are on the crystal's structure and ground state.", "Nearly all the compounds of Cm from which the hull is built are copies of like elements' compounds, so a missing competing phase is likelier than usual.", "r²SCAN+rVV10 can choose the wrong magnetic order, or give one to a crystal that really has none."], "values": {"band_gap_eV": 1.26, "gap_type": "indirect", "valence_top_at": "near k = (0, 0.37, 0.5)", "conduction_bottom_at": "near k = (0, 0.43, 0)", "least_direct_gap_eV": 1.31, "least_direct_gap_at": "near k = (0, 0.43, 0)", "band_gap_with_spin_orbit_eV": 1.23}, "structure": {"cell": {"a": 15.283, "b": 3.907, "c": 10.201, "beta": 117.37}, "sites": [["Cm", "4i", 0.0889, 0, 0.4417], ["Cm", "4i", 0.3647, 0, 0.2074], ["Cl", "4i", 0.1582, 0, 0.0132], ["Cl", "4i", 0.2697, 0, 0.382], ["Cl", "4i", 0.4493, 0, 0.7771]], "relaxed_in": "r²SCAN+rVV10", "starting_structure": "a guess, made by putting other elements into another crystal's structure, with its cell estimated from like compounds, by learned potentials and a fit to DFT's volumes"}, "ground_state": {"method": "r²SCAN+rVV10", "program": "dft", "energy_above_hull_meV_per_atom": 40, "band_gap_eV": 0.83, "band_gap_with_spin_orbit_eV": 0.8, "magnetic_order": "antiferromagnetic"}, "notes_on_the_results": {"notes": ["The gap with spin–orbit coupling is HSE06's, less the 0.03 eV that the coupling takes from the gap in r²SCAN+rVV10 on this structure."]}, "run_times": {"this_property": ["HSE06 single point with band energies (10 atoms, 36 k-points, bands at 6 k-points, spin-polarised): 4.9 min on 16 vCPUs (AMD EPYC).", "PBEsol+U single point (10 atoms, 16 k-points, spin-polarised): 9 s on 4 vCPUs (AMD EPYC).", "HSE06 single point (10 atoms, 36 k-points, spin-polarised): 2.2 min on 16 vCPUs (Intel Xeon).", "Together these used 1.9 vCPU-hours."]}}